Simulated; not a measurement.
{"formula": "La3FeAu", "space_group": "C2/m", "property": "Mössbauer parameters", "of": {"nucleus": "197Au"}, "method": {"name": "r²SCAN", "program": "dft", "known_error": "Those of linear gold(I) were 11 to 38% too small, and those of square-planar gold(III) up to 1.9 mm/s off, most of all where the measured one is near zero. These runs use the DFT code's usual PAW data, as the ground state did."}, "notes": ["The hyperfine field rests on the calculated magnetic order, leaves out its orbital and dipolar parts, which can be as large, and isn't given as a value. It has hardly been tested at this nucleus, and may be several times off.", "Spin–orbit coupling is left out, which can move the gradients at and beside Au. In our tests it moved some heavy elements' by next to nothing, and Bi's in Bi₂Se₃ by over half.", "The gradients are those of the magnetic state, whose order, uneven filling of the orbitals or slight distortion can give a site a gradient or an asymmetry that the structure's symmetry forbids.", "The line was fitted to shifts from −1.47 to +2.45 mm/s, so one outside that range may be further off.", "The remaining notes are on the crystal's structure and ground state.", "r²SCAN puts the magnetic metals Cr, Fe and Co too low in energy beside many of their compounds, so one that has been made can seem unstable, most of all where that element is among its competing phases.", "r²SCAN can give a metal moments that are too large, or that the real one lacks, and can choose the wrong order."], "caution": "The crystal's structure or ground state is in some doubt; see the notes after the results.", "structure": {"cell": {"a": 16.764, "b": 3.974, "c": 8.677, "beta": 93.06}, "sites": [["La", "4i", 0.0547, 0, 0.3123], ["La", "4i", 0.2329, 0, 0.6956], ["La", "4i", 0.4033, 0, 0.0518], ["Fe", "4i", 0.2189, 0, 0.0477], ["Au", "4i", 0.4057, 0, 0.4237]], "relaxed_in": "r²SCAN", "starting_structure": "a calculated one from the Alexandria database"}, "values": {"sites": {"Au": {"isomer_shift_mm_per_s": null, "quadrupole_splitting_mm_per_s": -2.42, "Vzz_1e21_V_per_m2": -22.5, "asymmetry": 0.29, "Vzz_axis": "at 81° to its shortest bond (to La)", "contact_hyperfine_field_T": null}}}, "ground_state": {"method": "r²SCAN", "program": "dft", "energy_above_hull_meV_per_atom": 116, "magnetic_order": "antiferromagnetic", "kind_of_order_is_decided_in_this_method": false}, "notes_on_the_results": {"notes": ["The parameters are for atoms at rest. Velocities are for the γ ray of 77.3 keV. The splitting has the sign of eQVzz, for the ground level's tabulated quadrupole moment Q of +547 mb (Stone, IAEA, INDC(NDS)-0833, 2021).", "At Au the isomer shift comes out as +7.25 mm/s.", "At Au the calculation gives a contact hyperfine field of size 20.7 T.", "By Löwdin's projections in the DFT code, Au's d orbitals hold 9.57 electrons, and dxy + dx²−y² − (dxz + dyz)/2 − dz² is −0.01, with z along the axis of Vzz. These counts move charge from anions to cations, so they compare only between sites with like neighbours, and to about 0.03 electron. A positive imbalance makes Vzz more positive, but uneven p orbitals, which aren't counted, often outweigh it.", "The isomer shift is against a source in Pt, from the density at the nucleus by a straight line that is fitted to the measured shifts of 12 sites. It misses those by nearly a fifth of their range, so the shift isn't given as a value.", "The remaining notes are on the crystal's structure and ground state.", "The magnetic order is undecided, since the lowest states are too close to rank with confidence."]}, "run_times": {"this_property": ["r²SCAN single point with electric field gradients (20 atoms, 320 k-points, spin-polarised): 10 min on 16 vCPUs (Intel Xeon).", "r²SCAN single point with electric field gradients on a coarser k-mesh as a check (20 atoms, 180 k-points, spin-polarised): 2.5 min on 16 vCPUs (Intel Xeon).", "r²SCAN single point (20 atoms, 200 k-points, spin-polarised): 6.0 min on 16 vCPUs (AMD EPYC).", "Together these used 4.9 vCPU-hours."]}}